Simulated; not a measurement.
{"formula": "Ba(BF4)(PF6)", "space_group": "P-62m", "property": "piezoelectric response", "method": {"name": "r²SCAN, from the Berry phases and stresses of strained cells, the Born charges and the vibrations at Γ, at 0 K", "program": "dft", "known_error": "In our tests of r²SCAN on three crystals like wurtzite, d₃₃ was 2 to 20% from the measured one, and a soft crystal's coefficients, or those whose electrons' and atoms' parts largely cancel, can be much further off."}, "notes": ["The remaining notes are on the crystal's structure and ground state.", "The gap of a halide in r²SCAN is typically 25 to 35% too narrow, by our tests."], "values": {"largest_longitudinal_e_C_per_m2": null, "largest_longitudinal_d_pC_per_N": null, "largest_shear_d_pC_per_N": null, "size_of_hydrostatic_d_pC_per_N": null, "largest_longitudinal_g_mV_m_per_N": null, "largest_thickness_coupling_k2_percent": null, "largest_shear_thickness_coupling_k2_percent": null, "largest_clamped_film_e31f_C_per_m2": null, "largest_harvesting_figure_GPa": null, "e_C_per_m2": null, "d_pC_per_N": null}, "structure": {"cell": {"a": 10.407, "c": 6.171}, "sites": [["Ba", "1a", 0, 0, 0], ["Ba", "2d", "1/3", "2/3", 0.5], ["B", "3g", 0.2486, 0, 0.5], ["P", "3f", 0.5623, 0, 0], ["F", "3f", 0.4098, 0, 0], ["F", "3f", 0.7174, 0, 0], ["F", "6i", 0.1717, 0, 0.3148], ["F", "6k", 0.1264, 0.39, 0.5], ["F", "12l", 0.1276, 0.6276, 0.1861]], "relaxed_in": "r²SCAN", "starting_structure": "a calculated one from the Materials Project"}, "ground_state": {"method": "r²SCAN", "program": "dft", "energy_above_hull_meV_per_atom": 0, "magnetic_order": "none"}, "notes_on_the_results": {"notes": ["No reliable coefficients were found. A vibration at Γ is imaginary, at 38i cm⁻¹, so in r²SCAN the crystal would distort, unless zero-point motion or heat holds it. The response to a strain is given only at a minimum. That vibration's kinetic energy is 99% F. Moving the atoms along the vibration at 38i cm⁻¹ would lower the space group to P-6."]}, "run_times": {"this_property": ["r²SCAN DFPT Γ-point phonons, permittivity and Born charges with their ground state (39 atoms, 36 k-points, further k-points of its own for the field's response): 2.6 min on 16 vCPUs (AMD EPYC)."]}}